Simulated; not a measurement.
{"formula": "BaZrTe3", "space_group": "Pnma", "property": "refractive index and optical absorption", "method": {"name": "r²SCAN with spin–orbit coupling, by independent particles, with the shift that would give HSE06's gap without the coupling, and without excitons, local fields or phonons", "program": "dft", "known_error": "In our tests it missed 15 measured gaps of compounds of Tl, Pb or Bi by 0.4 eV on average, mostly too low, and eight refractive indices were 4% too high."}, "notes": ["Each transition is smeared by 0.1 eV, which limits how well an onset is placed.", "The remaining notes are on the crystal's structure and ground state.", "The ground state's band edges weren't searched for again with spin–orbit coupling, so its gap with that may be too wide. The ground state's two gaps alone don't show whether spin–orbit coupling has inverted the bands."], "caution": "The crystal's structure or ground state is in some doubt; see the notes after the results.", "values": {"refractive_index_at_long_wavelengths": 4.8, "electronic_permittivity": 23.0, "refractive_index_at_589_nm": 3.65, "refractive_index_at_589_nm_by_polarisation": {"along a": 3.33, "along b": 3.99, "along c": 3.59}, "birefringence_at_long_wavelengths": 2.627, "birefringence_at_589_nm": 0.667, "abbe_number": null, "onset_of_direct_absorption_at_1_per_μm_eV": 0.28, "onset_above_band_gap_eV": 0.05, "onset_of_direct_absorption_at_10_per_μm_eV": 1.49, "direct_absorption_at_589_nm_per_μm": 30, "efficiency_of_an_ideal_solar_cell_0.5_μm_thick_by_direct_absorption_percent": 2.2}, "structure": {"cell": {"a": 9.717, "b": 4.301, "c": 16.042}, "sites": [["Ba", "4c", 0.0661, 0.25, 0.1742], ["Zr", "4c", 0.3377, 0.25, 0.9422], ["Te", "4c", 0.2121, 0.25, 0.7841], ["Te", "4c", 0.3368, 0.25, 0.5062], ["Te", "4c", 0.4719, 0.25, 0.1081]], "relaxed_in": "r²SCAN+rVV10", "starting_structure": "a calculated one from the Alexandria database"}, "ground_state": {"method": "r²SCAN+rVV10", "program": "dft", "energy_above_hull_meV_per_atom": 0, "magnetic_order": "none"}, "notes_on_the_results": {"notes": ["Every transition is moved up by 0.11 eV, which without the coupling would make the least direct gap 0.35 eV, as in HSE06. The coupling narrows r²SCAN's least direct gap by 0.07 eV, to 0.17 eV, which the shift makes 0.28 eV. It narrows r²SCAN's band gap by 0.09 eV, and the same change turns the 0.31 eV in HSE06 into 0.23 eV.", "The polarisations' onsets lie close together: their spread, from where one reaches 1 per μm to where all do, is 0.05 eV.", "Up to 7 eV, the mean ε₂, smoothed by 0.1 eV, has peaks of 15 at 0.3 eV, 11 at 2.2 eV and 8.9 at 5.4 eV.", "Light of 589 nm lies above the direct gap, so the index there is the real part of a complex one, which we haven't tested and which can change fast with the wavelength. The mean index doesn't rise from 656 nm to 486, where it is 3.65 and 2.94, so it has no Abbe number.", "Sunlight (AM1.5G) offers 69.0 mA/cm² above the band gap of 0.23 eV, of which a film 500 nm thick on a mirror, with no reflection at its front, absorbs 68.8. With only the radiative loss of a perfect absorber with that gap, a film's efficiency would be 2.2%.", "Without the coupling, by the same functional and shift, absorption would reach 1 per μm at 0.35 eV, which is 0.04 eV above its band gap of 0.31 eV; the spread between polarisations would be 0.53 eV; at 589 nm the absorption would be 28 per μm and the index 3.88; a film's efficiency would be 5.5%.", "The onsets share the error of HSE06's gap. In our tests on 27 semiconductors to which it gave under 1 eV, HSE06 missed the measured gap by 0.2 eV on average.", "The remaining notes are on the crystal's structure and ground state.", "In r²SCAN+rVV10, a gap as narrow as this crystal's is often half the real one, or less."]}, "run_times": {"this_property": ["r²SCAN single point, 2 runs (20 atoms): 21 s (16 k-points) and 43 s (60 k-points) on 4 vCPUs (Intel Xeon).", "r²SCAN single point with band energies, 5 runs (20 atoms, 36 k-points): from 18 s (bands at 17 k-points) to 39 s (bands at 61 k-points) on 16 vCPUs (Intel Xeon), summing to 2.3 min.", "HSE06 single point with band energies, 4 runs (20 atoms, 24 k-points): from 39 s to 1.7 min (both of those: bands at 4 k-points) on 32 vCPUs, summing to 5.2 min.", "r²SCAN+SOC single point with band energies (20 atoms, 30 k-points, with a search for the band edges over many further k-points): 2.0 min on 16 vCPUs (Intel Xeon).", "r²SCAN+SOC ground state and band symmetries (20 atoms, 48 k-points): 11 min on 16 vCPUs (Intel Xeon).", "r²SCAN+SOC single point with independent-particle optics (20 atoms, 64 k-points, 512-point k-mesh for the optics, 590 bands): 20 min on 16 vCPUs (Intel Xeon).", "r²SCAN single point with independent-particle optics (20 atoms, 64 k-points, 512-point k-mesh for the optics, 295 bands): 2.9 min on 16 vCPUs (Intel Xeon).", "r²SCAN single point with independent-particle optics (20 atoms, 60 k-points, 30-point k-mesh for the optics, 295 bands, k·p interpolation between the k-points): 5.3 min on 4 vCPUs (Intel Xeon).", "Together these used 13 vCPU-hours."]}}